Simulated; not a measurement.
{"formula": "Sr2CoCuN", "space_group": "P4/mmm", "property": "orbital make-up of the electronic states", "method": {"name": "r²SCAN, with Löwdin's projections of the states", "program": "our DFT code", "known_error": "In our tests on 61 crystals, our DFT code and VASP agreed within 0.05 eV on a centre and 1 point on a share nine times in ten, but another choice of orbitals often changes a share by 10 to 60% of itself, and typically moves a centre by 0.1 eV, or by 0.3 for an early metal's d and 0.7 for a metal's p."}, "notes": ["Our DFT code projects the states on free atoms' orbitals, made orthogonal by Löwdin's method, and our own script averages over energy, so counts and shares are approximate.", "A shell's centre is the mean energy of the middle 80% of its filled states, over all its element's atoms, and its marks are the means around their 10% and 90% points. Its count includes its share of the bonds, so a formally empty shell has one too.", "What a shell has below the lowest energy that is counted, as in the 2s bands of N, O and F, is left out, so its count can be short.", "Energies are from the Fermi level, and states are counted down to −12 eV. A shell may have gaps between its marks, so its centre is a mean and needn't be a level. Weight in a distant band can pull a mark far out, and the centre too.", "Densities of states are of both spins, and are converged to about 5%, except beside narrow peaks and in dips. Those at the Fermi level are averaged over about 0.1 eV, so beside a steep edge they take in its tail.", "The rest of the states lies in shells that aren't named, such as most elements' outer s, or in no orbital, as between the atoms. Most metals' empty p shells aren't projected on, so their neighbours' counts and shares take in part of that weight.", "The empty d shell of Sr is projected on for the shares, and not for the counts.", "The d shell of Sr is wide enough to take in part of the neighbours' states, so its weight at the Fermi level can be too high.", "The remaining notes are on the crystal's structure and ground state.", "r²SCAN can give a metal moments that are too large, or that the real one lacks, and can choose the wrong order.", "r²SCAN puts the magnetic metals Cr, Fe and Co too low in energy beside many of their compounds, so this crystal's energy above the hull may be too high."], "values": {"filled_shells": {"Co 3d": {"electrons_per_atom": 7.7, "centre_eV": -2.31, "lower_mark_eV": -5.1, "upper_mark_eV": -0.9}, "Cu 3d": {"electrons_per_atom": 9.9, "centre_eV": -2.77, "lower_mark_eV": -3.0, "upper_mark_eV": -2.5}, "N 2p": {"electrons_per_atom": 4.5, "centre_eV": -4.18, "lower_mark_eV": -6.2, "upper_mark_eV": -2.0}}, "states_at_the_fermi_level_per_eV_per_atom": 0.45, "mean_states_per_eV_per_atom_in_ranges_from_the_fermi_level": {"−1.5 to 0 eV": 0.43, "−0.3 to 0 eV": 0.48, "0 to 0.3 eV": 0.45, "0 to 1.5 eV": 0.66}, "shares_at_the_fermi_level_percent": {"Sr 4d": 50, "Co 3d": 23, "N 2p": 4, "Cu 3d": 2, "the rest": 22}, "states_at_the_fermi_level_per_eV_per_atom_of_its_element": {"Sr 4d": 0.56, "Co 3d": 0.51, "Cu 3d": 0.04, "N 2p": 0.086}}, "structure": {"cell": {"a": 5.358, "c": 3.553}, "sites": [["Sr", "2e", 0, 0.5, 0.5], ["Co", "1a", 0, 0, 0], ["Cu", "1c", 0.5, 0.5, 0], ["N", "1b", 0, 0, 0.5]], "relaxed_in": "r²SCAN", "starting_structure": "a calculated one from the Alexandria database"}, "ground_state": {"method": "r²SCAN", "program": "our DFT code", "energy_above_hull_meV_per_atom": 105, "magnetic_order": "antiferromagnetic"}, "notes_on_the_results": {"notes": ["Within 1.5 eV of the Fermi level the density of states, per eV and atom and averaged over about 0.1 eV, is highest (1.28) at −1.10 eV. It stays above half of that from −1.18 to −0.93 eV. Within 1.5 eV of the Fermi level it is lowest (0.14) at −1.30 eV."]}, "run_times": {"this_property": ["Our DFT code, r²SCAN single point with density of states, 2 runs (10 atoms, 245 k-points, 1,440-point k-mesh for the density of states, spin-polarised): 21 to 29 s each on 16 vCPUs (AMD EPYC).", "Of these, the runs added for the analysis of the shells (methods run: r²SCAN) used 5.6 vCPU-minutes.", "Of these, the runs added for the analysis of the Fermi level (methods run: r²SCAN) used 7.7 vCPU-minutes.", "A calculation may also rest on runs that weren't added for it."]}}